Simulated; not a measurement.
{"formula": "La2Ti3VO10", "space_group": "C222", "property": "lattice thermal conductivity", "of": {"temperature_K": 300}, "method": {"name": "harmonic phonons by finite displacements in r²SCAN+U", "program": "Our DFT code for the forces and phonopy 4.13 for the interpolation, with our own scripts for the force constants and sums", "known_error": "In our tests of r²SCAN, 11 of 136 crystals with a measured structure had an imaginary mode, and in 7 crystals whose lowest mode was at 20i to 73i cm⁻¹, VASP's lay within 9 cm⁻¹ of it."}, "notes": ["The electrons are smeared by 0.15 eV, which weakens any anomaly that comes from the Fermi surface.", "r²SCAN can invent an imaginary mode in a magnetic metal: in our test it gave a stable ferromagnet (hcp Co) a large one, in two programs.", "The k-points can move a metal's low modes far: in our tests a denser mesh raised one by half in one metal, and made a large imaginary one real in another.", "The remaining notes are on the crystal's structure and ground state.", "r²SCAN+U can choose the wrong magnetic order, or give one to a crystal that really has none.", "With a U, an order of the d orbitals can distort a crystal far more than it really does."], "caution": "Some of these results are doubtful; see the notes after them.", "values": {"conductivity_W_per_m_K": null}, "structure": {"cell": {"a": 5.569, "b": 24.585, "c": 5.551}, "sites": [["La", "8l", 0.2499, 0.1646, 0.7521], ["Ti", "4k", 0.25, 0.25, 0.2479], ["Ti", "8l", 0.243, 0.0858, 0.2506], ["V", "2a", 0, 0, 0], ["V", "2c", 0.5, 0, 0.5], ["O", "4g", 0, 0.0871, 0], ["O", "4g", 0, 0.2595, 0], ["O", "4g", 0, 0.3931, 0], ["O", "4h", 0, 0.099, 0.5], ["O", "4h", 0, 0.2624, 0.5], ["O", "4h", 0, 0.406, 0.5], ["O", "8l", 0.1965, 0.1726, 0.2391], ["O", "8l", 0.2431, 0.488, 0.2533]], "relaxed_in": "r²SCAN+U (U = 1.4 eV on Ti and 1 eV on V)", "starting_structure": "a calculated one from the Alexandria database"}, "ground_state": {"method": "r²SCAN+U", "program": "our DFT code", "energy_above_hull_meV_per_atom": 68, "magnetic_order": "ferromagnetic", "kind_of_order_is_decided_in_this_method": false}, "notes_on_the_results": {"notes": ["No conductivity was calculated, since the Boltzmann equation needs every phonon to be real.", "The imaginary modes weren't calculated again with more k-points, although too few can make one where the bands are steep.", "There are imaginary modes at 2 of the 6 wavevectors that were calculated. The lowest calculated mode is 105i cm⁻¹ at Γ. It has 96% of its kinetic energy on O. O moves furthest. So the crystal, as calculated, would distort at 0 K, unless zero-point motion prevents it. Heat can make such a structure stable, which harmonic phonons can't show.", "Its d or f orbitals are ordered, and how its modes split depends on which of their states the search found.", "The remaining notes are on the crystal's structure and ground state.", "The crystal's relaxation began in space group I-4m2 with 16 atoms in the primitive cell, and didn't keep that symmetry.", "The magnetic order is undecided, since an order that lay near or below parallel spins in rougher runs has no final run on this structure.", "The crystal comes out as a metal with its U, which suits insulators: a U favours moments, and an order of charges or orbitals that would open a gap can be missed."]}, "run_times": {"this_property": ["Our DFT code, r²SCAN+U single point, 231 runs (spin-polarised): from 1.9 min (32 atoms, 160 k-points) to 17 min (64 atoms, 80 k-points) on 16 vCPUs, summing to 33 h.", "phonopy, phonon spectrum and thermal properties from given force constants (32 atoms): 3 s on 4 vCPUs (Intel Xeon).", "phonopy, phonon density of states from given force constants (32 atoms): 2 s on 4 vCPUs (Intel Xeon).", "Together these used 531 vCPU-hours."]}}